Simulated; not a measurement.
{"formula": "Y4Si2O7S3", "space_group": "I4_1/amd", "property": "Seebeck coefficient against doping and temperature", "of": {"carriers": "electrons"}, "method": {"name": "Boltzmann equation at a constant relaxation time, on r²SCAN's bands with spin–orbit coupling", "program": "The DFT code and BoltzTraP2 26.3.1", "known_error": "In our only tests with gaps over 1 eV in r²SCAN, on three oxides and TiCoSb, whose gaps reach 2.2 eV, it fell short of all 14 measured coefficients, typically by a third. Our checks add no k-points between the lines that a note describes, so a value can occasionally be off by several times what they show, above all where many bands cross near an edge, as in a supercell."}, "notes": ["Each mass is that of one parabolic band with as many electrons and the same conductivity or Seebeck coefficient.", "The values without an axis are for grains of all orientations side by side.", "While one sign of carrier conducts, the coefficient depends on how the relaxation time changes with energy, and not on its length. The second set of values has scattering in proportion to the density of states, which in doped crystals missed measurements by more, nearly always falling short, and sometimes had the wrong sign.", "The highest power factor is sought among the dopings of 10¹⁷ to 10²¹ per cm³ that give the coefficient the carriers' own sign, and leave the Fermi level within 0.5 eV of the gap.", "Doping only moves the Fermi level in the static crystal's bands, which is crude at 10²¹ per cm³. Phonon drag and polarons are left out, and whether the crystal can be so doped or so heated isn't calculated.", "The remaining notes are on the crystal's structure and ground state.", "The gap in r²SCAN is typically 20 to 30% too narrow, by our tests."], "values": {"net_doping_per_cm3": [1e+18, 1e+19, 1e+20, 1e+21], "seebeck_coefficient_microvolt_per_K": {"300 K": [-554, -357, -170, -18], "600 K": [-628, -430, -233, -43], "900 K": [-662, -463, -265, -70]}, "seebeck_coefficient_with_scattering_by_density_of_states_microvolt_per_K": {"300 K": [-511, -314, -133, 10], "600 K": [-587, -389, -194, -10], "900 K": [-625, -426, -229, -36]}, "seebeck_coefficient_by_axis_microvolt_per_K": {"a": {"300 K": [-557, -360, -173, -22], "600 K": [-632, -434, -238, -45], "900 K": [-665, -466, -268, -70]}, "c": {"300 K": [-551, -354, -166, -12], "600 K": [-623, -425, -228, -40], "900 K": [-658, -460, -262, -71]}}, "conductivity_over_relaxation_time_1e18_per_ohm_m_s": {"300 K": [0.018, 0.18, 1.8, 14], "600 K": [0.017, 0.17, 1.6, 11], "900 K": [0.014, 0.14, 1.3, 9.2]}, "conductivity_over_relaxation_time_by_axis_1e18_per_ohm_m_s": {"a": {"300 K": [0.014, 0.14, 1.4, 12], "600 K": [0.013, 0.13, 1.3, 9.4], "900 K": [0.011, 0.11, 1.1, 7.8]}, "c": {"300 K": [0.026, 0.26, 2.6, 17], "600 K": [0.023, 0.23, 2.2, 14], "900 K": [0.019, 0.19, 1.8, 12]}}, "fermi_level_above_the_conduction_band_bottom_eV": {"300 K": [-0.1, -0.04, 0.03, 0.21], "600 K": [-0.26, -0.14, -0.01, 0.2], "900 K": [-0.44, -0.26, -0.07, 0.18]}, "conductivity_mass_in_electron_masses": {"300 K": [1.6, 1.6, 1.6, 2.1], "600 K": [1.7, 1.7, 1.7, 2.5], "900 K": [2.0, 2.0, 2.1, 3.1]}, "seebeck_mass_in_electron_masses": {"300 K": [1.6, 1.6, 1.6, 0.59], "600 K": [1.4, 1.4, 1.4, 0.72], "900 K": [1.2, 1.2, 1.2, 0.8]}, "highest_power_factor_over_relaxation_time_1e10_W_per_m_K2_s": {"300 K": 5.3, "600 K": 9.7, "900 K": 11}, "doping_at_that_power_factor_per_cm3": {"300 K": 1e+20, "600 K": 2e+20, "900 K": 2e+20}, "seebeck_coefficient_at_that_power_factor_microvolt_per_K": {"300 K": -142, "600 K": -176, "900 K": -190}, "gap_of_these_bands_eV": 2.96}, "structure": {"origin_choice": 2, "cell": {"a": 11.674, "c": 13.638}, "sites": [["Y", "16g", 0.1718, 0.4218, 0.875], ["Y", "16h", 0, 0.0136, 0.3409], ["Si", "16h", 0, 0.1249, 0.0961], ["O", "8e", 0, 0.25, 0.1482], ["O", "16h", 0, 0.0178, 0.1738], ["O", "32i", 0.1224, 0.1089, 0.0415], ["S", "4a", 0, 0.75, 0.125], ["S", "4b", 0, 0.25, 0.375], ["S", "16f", 0.3535, 0, 0]], "relaxed_in": "r²SCAN", "starting_structure": "a measured one from the Crystallography Open Database"}, "ground_state": {"method": "r²SCAN", "program": "dft", "energy_above_hull_meV_per_atom": 0, "magnetic_order": "none"}, "notes_on_the_results": {"notes": ["The bands have a gap of 2.96 eV, against a gap of 2.97 eV without spin–orbit coupling.", "Within 0.3 eV of their bottom, the conduction bands have minima at Γ (one valley) and at the zone-boundary point k = (0.5, 0.5, 0) (2 valleys, 0.30 eV higher). Here k is in the reciprocal axes of the conventional cell. Valleys with a barrier of under 15 meV between them count as one. Where two bands cross, the interpolation can make the crossing look like a valley.", "The sums count the calculated bands' states within 1.2 eV of the band edges, with BoltzTraP2's limit on the Fermi function's argument (fd._FD_XMAX) set to 60. For the second set, our script finds the mean squared velocity at each energy in bins of 0.005 meV, on up to eight randomly shifted k-meshes.", "BoltzTraP2 interpolated the bands from 285 k-points that symmetry leaves distinct, and misses further points near the edges by about 1 meV. The crystal's lattice planes lie up to 8.9 Å apart, so each k-point near a band edge was put on a line of 16 across the zone, at right angles to those planes. As a check, the sums were repeated with lines of half as many, with other random shifts. That changes the given tables of Seebeck coefficients and conductivities by 1% or less, with a coefficient's size taken as at least 86 μV/K and at most 500."]}, "run_times": {"this_property": ["r²SCAN+SOC single point with band energies, 2 runs (64 atoms, 16 k-points): 42 s (bands at 12 k-points) and 2.6 min (bands at 40 k-points) on 16 vCPUs (AMD EPYC).", "r²SCAN+SOC single point with band energies, 3 runs (64 atoms, 16 k-points): from 13 min (bands at 90 k-points) to 19 min (bands at 91 k-points) on 16 vCPUs (Intel Xeon), summing to 46 min.", "BoltzTraP2, band interpolation and Boltzmann transport, 2 runs (64 atoms, 25 bands): 12 s (141 irreducible k-points) and 14 s (285 irreducible k-points) on 4 vCPUs (AMD EPYC).", "BoltzTraP2, band interpolation and search for valleys (64 atoms, 25 bands, 20 irreducible k-points): 3 s on 4 vCPUs (AMD EPYC).", "Together these used 13 vCPU-hours."]}}